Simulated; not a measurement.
{"formula": "Ca3Au2Sn3", "space_group": "Cmcm", "property": "Mössbauer parameters", "of": {"nucleus": "197Au"}, "method": {"name": "r²SCAN", "program": "dft", "known_error": "Those of linear gold(I) were 11 to 38% too small, and those of square-planar gold(III) up to 1.9 mm/s off, most of all where the measured one is near zero."}, "notes": ["Spin–orbit coupling is left out, which can move the gradients at and beside Au and Sn. In our tests it moved some heavy elements' by next to nothing, and Bi's in Bi₂Se₃ by over half.", "The line was fitted to shifts from −1.47 to +2.45 mm/s, so one outside that range may be further off."], "values": {"sites": {"Au": {"isomer_shift_mm_per_s": null, "quadrupole_splitting_mm_per_s": 1.86, "Vzz_1e21_V_per_m2": 17.3, "asymmetry": 0.27, "Vzz_axis": "towards a neighbouring Sn"}}}, "structure": {"cell": {"a": 4.663, "b": 11.174, "c": 15.696}, "sites": [["Ca", "4c", 0, 0.1407, 0.25], ["Ca", "8f", 0, 0.4128, 0.1114], ["Au", "8f", 0, 0.2969, 0.6066], ["Sn", "4c", 0, 0.8483, 0.25], ["Sn", "8f", 0, 0.1212, 0.0355]], "relaxed_in": "r²SCAN", "starting_structure": "a guess, made by putting other elements into a known structure and scaling its cell"}, "ground_state": {"method": "r²SCAN", "program": "dft", "energy_above_hull_meV_per_atom": 17, "magnetic_order": "none"}, "notes_on_the_results": {"notes": ["The parameters are for atoms at rest. Velocities are for the γ ray of 77.3 keV. The splitting has the sign of eQVzz, for the ground level's tabulated quadrupole moment Q of +547 mb (Stone, IAEA, INDC(NDS)-0833, 2021).", "At Au the isomer shift comes out as +3.45 mm/s.", "By Löwdin's projections in the DFT code, Au's d orbitals hold 9.63 electrons, and dxy + dx²−y² − (dxz + dyz)/2 − dz² is −0.03, with z along the axis of Vzz. These counts move charge from anions to cations, so they compare only between sites with like neighbours, and to about 0.03 electron. A positive imbalance makes Vzz more positive, but uneven p orbitals, which aren't counted, often outweigh it.", "The isomer shift is against a source in Pt, from the density at the nucleus by a straight line that is fitted to the measured shifts of 12 sites. It misses those by nearly a fifth of their range, so the shift isn't given as a value."]}, "run_times": {"this_property": ["r²SCAN single point with electric field gradients (16 atoms, 480 k-points): 2.2 min on 4 vCPUs (Intel Xeon).", "r²SCAN single point with electric field gradients on a coarser k-mesh as a check (16 atoms, 288 k-points): 3.1 min on 4 vCPUs (Intel Xeon).", "r²SCAN single point (16 atoms, 288 k-points): 32 s on 16 vCPUs (Intel Xeon).", "Together these used 30 vCPU-minutes."]}}